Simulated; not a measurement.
{"formula": "AgGa8Al2", "space_group": "P4/mmm", "property": "Bader charges", "method": {"name": "r²SCAN, with Bader's analysis of the density", "program": "our DFT code", "known_error": "In our tests on over 100 crystals, our DFT code's and VASP's mean charges of an element differed by 0.01 e in the median, and by about 0.3 e at most, in perchlorates, where our DFT code's match a calculation with all the electrons."}, "notes": ["Sites are numbered by element in the order of the structure's list, and are given only where an element's atoms differ by 0.05 e or more.", "A Bader charge is not an oxidation state: in a salt it's usually smaller, and in an alloy it also counts how the atoms share the space.", "Our own script averages the atoms' charges, and gives any maximum of the density on a bond between two like atoms of a non-metal or metalloid to those atoms.", "Electrons between the atoms, as in an electride, count as an atom's unless the density has a maximum there."], "caution": "The crystal's structure or ground state is in some doubt; see the notes after the results.", "structure": {"cell": {"a": 3.996, "c": 12.241}, "sites": [["Ag", "1a", 0, 0, 0], ["Ga", "2e", 0, 0.5, 0.5], ["Ga", "2h", 0.5, 0.5, 0.3184], ["Ga", "4i", 0, 0.5, 0.1544], ["Al", "2g", 0, 0, 0.3315]], "relaxed_in": "r²SCAN", "starting_structure": "a calculated one from the Alexandria database"}, "values": {"mean_charges_e": {"Ag": -0.25, "Ga": -0.14, "Al": 0.7}, "charges_of_unlike_sites_e": {"Ga1": -0.23, "Ga2": -0.33, "Ga3": -0.01}, "mean_basin_volumes_Å3": {"Ag": 21.2, "Ga": 18.3, "Al": 13.8}}, "ground_state": {"method": "r²SCAN", "program": "our DFT code", "energy_above_hull_meV_per_atom": 129, "magnetic_order": "none"}, "notes_on_the_results": {"notes": ["The remaining notes are on the crystal's structure and ground state.", "The crystal's relaxation moved far from the starting structure."]}, "run_times": {"this_property": ["Our DFT code, r²SCAN single point with Bader charges (11 atoms, 486 k-points): 49 s on 4 vCPUs (Intel Xeon)."]}}